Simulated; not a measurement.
{"step": "SiF4* → SiF3* + F*", "face": "NbSi₂(10-12)", "about": "Part of a network of reactions for the thermal atomic layer deposition of NbSi2 on itself. The slab was cut from the crystal at rev-vdW-DF2's lattice (a = 4.810, c = 6.607 Å), and is 7.6 Å thick, with its lowest 52% of atoms held and Si outermost. In rev-vdW-DF2 it had the lowest surface energy, by only 1 to 3%, of 24 endings of 6 low-index faces that aren't polar, each in its smallest cell, at chemical potentials midway between those of the film's equilibria with its two neighbouring solids. In rev-vdW-DF2's tests of this slab with Cl, CO and an adatom, a finer k-mesh than the energies' moved an energy of adsorption by up to 0.006 eV (0.5%), a wider cell (where the site was the same) by 0.01 eV (1.0%), and more held layers by 0.03 eV (2.5%), where the percentages are of those energies' mean size.", "method": "Plane-wave PAW DFT in our DFT code. rev-vdW-DF2 made the structures and vibrations, from starts that learned potentials proposed, and r²SCAN+rVV10, optB88-vdW and RPBE are single points on those structures. optB88-vdW is close kin to rev-vdW-DF2, so their agreement shows little, and RPBE has no dispersion, so it binds large fragments too weakly. A star marks what is adsorbed. Each fragment is alone in its cell on a clean face, where a film that grows is crowded and rough. Energies are electronic, with no zero-point energy unless they say so. The slab is Nb27Si60, with its lowest 45 atoms held, in a cell of 1.53 nm² by 25 Å, with a dipole correction. Its k-mesh is 2×2 shifted for structures and 3×3 shifted for energies, which are extrapolated from a Gaussian smearing of 0.2 eV. Each energy had a search for lower electronic states. rev-vdW-DF2's also tested for a magnet, and the other methods have spin only where it found one. Wavenumbers are with the slab held still, so by the reduced mass the stretch of a bond to one of its atoms is too low, by up to about half where that atom is much the lighter. Reactants and products are each at their lowest found, and apart, from runs that aren't among those timed here. For a metal complex that any cycle doses, a whole silane, H2, O2, O3 and N2O, that is only among the forms in which it lands from the gas. Free molecules and solids were relaxed in rev-vdW-DF2 too, in cells and meshes of their own, and each method has one cutoff for them and the slab. Atoms count as bonded within 1.22 times the sum of their covalent radii plus 0.1 Å, and hollows of different stacking aren't told apart.", "search": "The learned potential PET-MAD began 18 scans and 40 guesses with the bonds half made, and refined the lowest, which it also tried at 24 other places. Another learned potential climbed from 32 copies of the lowest tops. DFT tried 4 of the lowest paths, and a lower one may exist. Moves between sites and conformers are taken to be faster than the step. One calculator jumped between all these structures, which is the likely cause of any warning on its trajectory's energy.", "known_errors": ["Against 15 barriers of small molecules on Ru, Rh, Ir and NiAl, derived from measurements (three are those of functionals that match molecular beams, one of them RPBE), the mean absolute error was 0.41 eV (46% of the mean size) in rev-vdW-DF2, 0.50 (55%) in r²SCAN+rVV10, 0.35 (39%) in optB88-vdW and 0.16 (18%) in RPBE. On average rev-vdW-DF2 put the 7 from the gas 0.56 eV (77%) too low, the 5 splittings on the surface 0.29 eV (31%) too low and the 3 recombinations 0.28 eV (22%) too high. In rev-vdW-DF2, 29 differences between them of over 0.2 eV (0.87 on average) were 58% off, and 86% had the right sign. So rev-vdW-DF2 missed our pass mark (0.2 eV and 25%, with differences under 50% off and 85% right in sign). RPBE met it. Trends between faces are barely tested. No measured case had a halogen, a precursor or a large ligand, or was on Mo or a silicide.", "A random 162 steps were searched again on PET-MAD alone, about three times as hard and from another seed. In rev-vdW-DF2 its top was over 0.1 eV lower (about 14% of a typical barrier) in 24, and that much higher in 11. Only 10 of the lower ones were converged saddles that lead to the products, and those were at most 0.5 eV lower.", "As a test of the program alone, VASP made r²SCAN+rVV10 single points on the same structures for 1099 steps of smaller fragments without spin. Its barriers differed from our DFT code's by a mean 0.004 eV (0.6% of their mean size), and by at most 0.03."], "outcome": "The top is a saddle that was converged on DFT's forces, with a negative curvature along its mode. DFT relaxations from its two sides gave the structures before and after it. Those could stop at 0.05 eV/Å, so either may be a shelf and no true minimum.", "top_above_the_reactants_eV": {"rev-vdW-DF2": 0.64, "r²SCAN+rVV10": 0.67, "optB88-vdW": 0.65, "RPBE": 0.88, "range": "0.24 eV, 34% of their mean size (0.03 eV without RPBE)"}, "top_above_the_free_molecule_eV": {"rev-vdW-DF2": 0.42, "r²SCAN+rVV10": 0.4, "optB88-vdW": 0.35, "RPBE": 0.96, "range": "0.61 eV, 115% of their mean size (0.07 eV without RPBE)", "signs": "agree"}, "reaction_energy_eV": {"rev-vdW-DF2": -0.31, "r²SCAN+rVV10": -0.27, "optB88-vdW": -0.26, "RPBE": 0.02, "range": "0.33 eV, 153% of their mean size (0.05 eV without RPBE)", "signs": "too near zero to tell"}, "rates": {"about": "By transition-state theory, at kT/h over the highest in free energy of the top and the two sides, with no tunnelling, diffusion or count of equivalent paths. Where two fragments meet, a constant is per site, and is to be multiplied by both coverages. The adsorbate's atoms vibrate harmonically on a rigid slab, with imaginary modes and those under 50 cm⁻¹ raised to that, which understates the entropy of what is loosely bound.", "°C": [200, 300, 400], "forward": {"rev-vdW-DF2_zero_point_change_to_the_top_eV": -0.03, "rev-vdW-DF2_prefactor_over_the_top_at_300_°C_per_s": "2.7e+11", "log10_rate_constant_per_s": {"rev-vdW-DF2": [4.9, 6.1, 6.9], "r²SCAN+rVV10": [4.7, 5.9, 6.7], "optB88-vdW": [4.9, 6.0, 6.8], "RPBE": [2.4, 4.0, 5.1], "range": [2.5, 2.1, 1.8], "range_without_RPBE": [0.2, 0.2, 0.2]}}, "backward": {"rev-vdW-DF2_zero_point_change_to_the_top_eV": 0.01, "rev-vdW-DF2_prefactor_over_the_top_at_300_°C_per_s": "1.6e+12", "log10_rate_constant_per_s": {"rev-vdW-DF2": [2.0, 3.8, 5.0], "r²SCAN+rVV10": [2.1, 3.9, 5.1], "optB88-vdW": [2.4, 4.1, 5.3], "RPBE": [3.0, 4.6, 5.7], "range": [1.0, 0.8, 0.7], "range_without_RPBE": [0.4, 0.3, 0.3]}}, "from_the_gas": {"about": "Of an ideal gas that is trapped at every collision, and then either leaves or takes this step, on 15 sites a nm².", "collisions_per_site_and_s_at_10_Pa": [7900.0, 7200.0, 6600.0], "log10_chance_per_collision": {"rev-vdW-DF2": [-8.0, -7.1, -6.4], "r²SCAN+rVV10": [-7.8, -6.9, -6.3], "optB88-vdW": [-7.3, -6.5, -5.9], "RPBE": [-13.8, -11.8, -10.4], "range": [6.5, 5.3, 4.5], "range_without_RPBE": [0.7, 0.6, 0.5]}}}, "in_rev-vdW-DF2": {"apart": {"SiF4*": "no bond to the slab", "F*": "F to 1 Nb and 1 Si", "SiF3*": "Si to 1 Nb"}, "along_the_path": {"before": {"eV_against_the_top_on_the_structures_mesh": -0.59, "parting_Si2–F5_Å": 1.58, "bonded": "no bond to the slab"}, "top": {"eV_against_the_top_on_the_structures_mesh": 0.0, "parting_Si2–F5_Å": 1.73, "bonded": "Si to 1 Si; F to 1 Nb"}, "after": {"eV_against_the_top_on_the_structures_mesh": -0.28, "parting_Si2–F5_Å": 2.72, "bonded": "Si to 1 Si; F to 1 Nb"}}, "at_the_top": {"bonds_to_the_slab_Å": {"Si2–Si(s)": [2.56], "F5–Nb(s)": [2.32]}, "own_bonds_Å": {"F1–Si2": 1.6, "Si2–F3": 1.63, "Si2–F4": 1.6, "Si2–F5": 1.73}, "bader_charge_e": -0.39, "bader_charges_e": {"F1": -0.83, "Si2": 3.0, "F3": -0.85, "F4": -0.85, "F5": -0.86}, "work_function_eV": {"clean": 4.98, "with_it": 5.66}, "d_band_centre_of_the_bonded_atoms_when_clean_eV": 0.64, "largest_move_of_a_slab_atom_Å": 0.17, "wavenumbers_cm-1": "75i 22 58 76 101 125 211 272 330 357 430 513 766 822 897", "structure_Å": "F1 0.00 0.00 3.71; Si2 -0.19 -0.90 2.40; F3 1.16 -1.79 2.63; F4 -1.45 -1.86 2.67; F5 -0.93 0.45 1.61; Si(s) 0.24 -1.61 -0.02; Nb(s) -1.37 0.43 -0.67"}}, "notes": ["SiF4* is taken as it lands from the gas, with no full bond from its Si to the slab. A form with one may be much lower, and may be the one in which it lands on another face."], "run_times": ["a search for a fragment's poses with the learned potential PET-MAD (92 atoms): 223 s on 16 vCPUs (AMD EPYC).", "a search for a step's saddles with the learned potential PET-MAD (92 atoms): 2,120 s on 16 vCPUs (AMD EPYC).", "rev-vdW-DF2 search for a saddle and its ends in our DFT code, with the learned potential PET-MAD choosing the steps, 2 runs (92 atoms): 453 to 780 s each on 16 vCPUs (AMD EPYC).", "rev-vdW-DF2 relaxation of a slab in our DFT code (87 atoms): 33 s on 16 vCPUs (AMD EPYC).", "rev-vdW-DF2 single point on a slab in our DFT code, with a search for lower electronic states, 3 runs (87 to 92 atoms): 16 to 223 s each on 16 vCPUs (AMD EPYC).", "r²SCAN+rVV10 single point on a slab in our DFT code, with a search for lower electronic states, 2 runs (87 to 92 atoms): 89 to 173 s each on 16 vCPUs (AMD EPYC).", "optB88-vdW single point on a slab in our DFT code, with a search for lower electronic states, 2 runs (87 to 92 atoms): 41 to 48 s each on 16 vCPUs (AMD EPYC).", "RPBE single point on a slab in our DFT code, with a search for lower electronic states, 2 runs (87 to 92 atoms): 24 to 32 s each on 16 vCPUs (AMD EPYC).", "searches for saddles and their ends with a learned potential, and not DFT (92 atoms): 22 s on one shared H100.", "rev-vdW-DF2 force constants of an adsorbate by finite differences in our DFT code (92 atoms): 330 s on 16 vCPUs (AMD EPYC)."]}